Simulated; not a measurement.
{"fragment": "CH4", "formula": "CH4", "face": "Rh(100)", "about": "Part of a network of reactions for the thermal atomic layer deposition of Rh on itself. The slab was cut from the crystal at rev-vdW-DF2's lattice (a = 3.811 Å), and is 7.6 Å thick, with its lowest 60% of atoms held. In rev-vdW-DF2 its surface energy is 14% above that of the lowest face that was tried, (111). In rev-vdW-DF2's tests of this slab with Cl, CO and an adatom, a finer k-mesh than the energies' moved an energy of adsorption by up to 0.01 eV (0.6%), a wider cell (where the site was the same) by 0.007 eV (0.4%), and more held layers by 0.02 eV (1.1%), where the percentages are of those energies' mean size.", "method": "Plane-wave PAW DFT. rev-vdW-DF2 made the structures and vibrations, from starts that learned potentials proposed, and r²SCAN+rVV10, optB88-vdW and RPBE are single points on those structures. optB88-vdW is close kin to rev-vdW-DF2, so their agreement shows little, and RPBE has no dispersion, so it binds large fragments too weakly. A star marks what is adsorbed. Each fragment is alone in its cell on a clean face, where a film that grows is crowded and rough. Energies are electronic, with no zero-point energy unless they say so. The slab is Rh80, with its lowest 48 atoms held, in a cell of 1.16 nm² by 25 Å, with a dipole correction. Its k-mesh is 2×2 shifted for structures and 3×3 for energies, which are extrapolated from a Gaussian smearing of 0.2 eV. Each energy had a search for lower electronic states. rev-vdW-DF2's also tested for a magnet, and the other methods have spin only where it found one. Free molecules and solids were relaxed in rev-vdW-DF2 too, in cells and meshes of their own, and each method has one cutoff for them and the slab. Atoms count as bonded within 1.22 times the sum of their covalent radii plus 0.1 Å, and hollows of different stacking aren't told apart. Wavenumbers are with the slab held still, so by the reduced mass the stretch of a bond to one of its atoms is too low, by up to about half where that atom is much the lighter.", "search": "The learned potential PET-MAD relaxed 32 starts, which were made by docking it at random sites. It then tried 16 changes to the lowest. Another learned potential relaxed 96 more starts. DFT relaxed 5 of the proposed structures.", "known_errors": ["Against 9 binding energies of H, O and small molecules on Ru, Rh and Ir, derived from measurements, the mean absolute error was 0.33 eV (29% of the mean size) in rev-vdW-DF2, 0.49 (43%) in r²SCAN+rVV10, 0.33 (29%) in optB88-vdW and 0.29 (25%) in RPBE. In rev-vdW-DF2, all of them were too strong. RPBE's error is mostly that of NH₃ and two alkanes, which it binds too weakly or not at all. In rev-vdW-DF2, 7 differences between them of over 0.2 eV (0.61 on average) were 25% off, and 100% had the right sign. So rev-vdW-DF2 missed our pass mark (0.2 eV and 25%, with differences under 50% off and 85% right in sign). Trends between faces are barely tested. No measured case had a halogen, a precursor or a large ligand, or was on Mo or a compound.", "A random 75 early fragments were searched again, about three times as hard and from another seed. In rev-vdW-DF2 that found a state over 0.1 eV lower (3% of a mean formation energy) in 6 of them, by at most 0.8 eV. The larger ones among them had had about 50 to 65 starts on PET-MAD, where later ones have 112."], "adsorption_energy_eV": {"reaction": "CH4(g) → CH4*", "rev-vdW-DF2": -0.15, "r²SCAN+rVV10": -0.22, "optB88-vdW": -0.2, "RPBE": 0.13, "range": "0.35 eV, 200% of their mean size (0.07 eV without RPBE)", "signs": "differ, but only by RPBE's"}, "desorption": {"about": "Whole, by detailed balance with an ideal gas, assuming that every collision sticks with no barrier, on 15 sites a nm². It may react sooner. The adsorbate's atoms vibrate harmonically on a rigid slab, with imaginary modes and those under 50 cm⁻¹ raised to that, which understates the entropy of what is loosely bound.", "°C": [200, 300, 400], "rev-vdW-DF2_zero_point_change_on_adsorbing_eV": 0.0, "free_energy_of_adsorption_at_10_Pa_eV": {"rev-vdW-DF2": [0.63, 0.78, 0.93], "r²SCAN+rVV10": [0.56, 0.71, 0.86], "optB88-vdW": [0.59, 0.74, 0.89]}, "log10_rate_constant_per_s": {"rev-vdW-DF2": [11.0, 11.2, 11.2], "r²SCAN+rVV10": [10.3, 10.5, 10.7], "optB88-vdW": [10.6, 10.8, 10.9], "range": [0.7, 0.7, 0.5]}, "unbound_at_this_structure_or_too_weakly_bound_for_a_rate_in": ["RPBE"]}, "in_rev-vdW-DF2": {"bonded": "no bond to the slab", "bonds_to_the_slab_Å": "none, and the nearest contact is 2.34 Å", "own_bonds_Å": {"C1–H2": 1.1, "C1–H3": 1.1, "C1–H4": 1.11, "C1–H5": 1.1}, "bader_charge_e": -0.01, "bader_charges_e": {"C1": -0.01, "H2": 0.02, "H3": 0.01, "H4": -0.03, "H5": 0.01}, "work_function_eV": {"clean": 5.37, "with_it": 5.19}, "largest_move_of_a_slab_atom_Å": 0.02, "wavenumbers_cm-1": "26i 33 51 65 77 143 1251 1267 1277 1467 1483 2816 2981 3057 3061", "structure_Å": "C1 0.00 0.00 3.22; H2 -0.44 0.44 4.13; H3 1.08 0.20 3.19; H4 -0.49 0.47 2.35; H5 -0.18 -1.08 3.20"}, "run_times": ["a search for a fragment's poses with the learned potential PET-MAD (85 atoms): 132 s on 16 vCPUs (AMD EPYC).", "relaxations with a learned potential, and not DFT (85 atoms): 12 s on one shared H100.", "rev-vdW-DF2 relaxation of a slab, 6 runs (80 to 85 atoms): 67 to 358 s each on 16 vCPUs (AMD EPYC, Intel Xeon).", "rev-vdW-DF2 single point on a slab, with a search for lower electronic states, 3 runs (80 to 85 atoms): 36 to 792 s each on 16 vCPUs (AMD EPYC).", "r²SCAN+rVV10 single point on a slab, with a search for lower electronic states, 2 runs (80 to 85 atoms): 157 to 512 s each on 16 vCPUs (AMD EPYC).", "optB88-vdW single point on a slab, with a search for lower electronic states, 2 runs (80 to 85 atoms): 98 to 129 s each on 16 vCPUs (AMD EPYC, Intel Xeon).", "RPBE single point on a slab, with a search for lower electronic states, 2 runs (80 to 85 atoms): 153 to 260 s each on 16 vCPUs (AMD EPYC, Intel Xeon).", "rev-vdW-DF2 force constants of an adsorbate by finite differences in the DFT code (85 atoms): 718 s on 16 vCPUs (AMD EPYC)."]}